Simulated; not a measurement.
{"formula": "Ca8InGa2", "space_group": "Immm", "property": "relaxed structure and formation energy", "method": {"name": "r²SCAN", "program": "dft", "known_error": "On alloys and other crystals with few anions or none in our tests, it missed measured formation enthalpies by 0.05 eV per atom and volumes by 1.5% on average. Its competing phases and elements may have used any of our builds. Put on one zero, their energies agreed within 0.13 meV per atom in nine of ten, but about one magnetic run in fifty ended in another state."}, "notes": ["A learned potential took the relaxation's first steps, and DFT finished it. No distortion of lower symmetry was looked for, except any that an order of spins or orbitals brings, so the crystal may be unstable against one.", "The hull is built from a list of measured and predicted phases of these elements, in the same method. Most of those were relaxed by a learned potential and then loosely by DFT, which in a few left the potential's cell as it was.", "The states at the Fermi level are averaged over about 0.1 eV.", "A label such as Ca1 counts that element's sites, in the structure's order.", "The formation energy is relative to fcc Ca, tetragonal In and α-Ga."], "caution": "Some of these results are doubtful; see the notes after them.", "structure": {"cell": {"a": 5.205, "b": 8.234, "c": 15.864}, "sites": [["Ca", "4g", 0, 0.3024, 0], ["Ca", "4i", 0, 0, 0.1503], ["Ca", "8l", 0, 0.2181, 0.3395], ["In", "2b", 0, 0.5, 0.5], ["Ga", "4j", 0.5, 0, 0.3121]], "relaxed_in": "r²SCAN", "before_relaxation": {"source": "a calculated one from the Alexandria database", "space_group": "Immm", "cell": {"a": 5.247, "b": 8.324, "c": 15.837}, "sites": [["Ca", "4g", 0, 0.3032, 0], ["Ca", "4i", 0, 0, 0.1485], ["Ca", "8l", 0, 0.219, 0.3386], ["In", "2b", 0, 0.5, 0.5], ["Ga", "4j", 0.5, 0, 0.3144]]}}, "values": {"formation_energy_eV_per_atom": -0.304, "energy_above_hull_meV_per_atom": 71, "cohesive_energy_eV_per_atom": 2.55, "band_gap_eV": 0.0, "states_at_fermi_level_per_eV_per_atom": 0.3, "unenhanced_sommerfeld_coefficient_mJ_per_K2_per_mol_of_atoms": 0.71, "density_g_per_cm3": 2.81, "volume_Å3_per_atom": 30.9, "magnetic_order": "ferromagnetic", "kind_of_order_is_decided_in_this_method": false, "net_moment_μB_per_formula_unit": 0.59, "dimensions_of_bonding": 3, "is_polar": false, "nearest_neighbours_Å": {"Ca–Ga": 3.19, "Ca–Ca": 3.25, "Ca–In": 3.45}, "neighbours": {"Ca1": "7 Ca (1 at 3.25, 2 at 3.45 and 4 at 3.64 Å), 2 Ga at 3.40 Å and 2 In at 3.60 Å", "Ca2": "8 Ca (2 at 3.45, 4 at 3.49 and 2 at 3.50 Å), 2 In at 3.53 Å and 2 Ga at 3.66 Å", "Ca3": "3 Ga (2 at 3.19 and 1 at 3.34 Å), 1 In at 3.45 Å and 8 Ca at 3.49 to 3.89 Å", "In": "12 Ca (4 at 3.45, 4 at 3.53 and 4 at 3.60 Å) [cuboctahedron]", "Ga": "10 Ca at 3.19 to 3.66 Å"}, "lowest_mixture_of_other_formulas": [{"formula": "Ca28Ga11", "space_group": "Imm2", "share_of_atoms": 0.645, "formation_energy_eV_per_atom": -0.362, "structure_is_from": "the Materials Project"}, {"formula": "Ca8In3", "space_group": "P-1", "share_of_atoms": 0.333, "formation_energy_eV_per_atom": -0.423, "structure_is_from": "the Materials Project"}, {"formula": "Ca", "share_of_atoms": 0.022}], "energy_above_that_mixture_meV_per_atom": 71}, "notes_on_the_results": {"notes": ["Another structure of this formula, one from Alexandria in space group C2/m, lies 62 meV per atom below the crystal. That structure has a formation energy of −0.366 eV per atom and 31.8 Å³ per atom, and is listed with 11 atoms in its primitive cell. On its own mesh of k-points, that structure's gap is zero in r²SCAN.", "The magnetic order is undecided, since the lowest states are too close to rank with confidence. DFT often gives a metal weak moments that the real one lacks, so this one's may not be real."]}, "run_times": {"relaxation_and_ground_state": ["The learned potential PET-MAD, first guess at the structure, which DFT may not use (11 atoms): 19 s on 4 vCPUs (Intel Xeon).", "r²SCAN single point, 5 runs (11 atoms): from 15 s (120 k-points, light settings) to 58 s (120 k-points, spin-polarised, light settings) on 4 vCPUs (Intel Xeon), summing to 3.2 min.", "r²SCAN single point, 7 runs: from 14 s (11 atoms, 300 k-points) to 44 s (11 atoms, 300 k-points, spin-polarised) on 16 vCPUs, summing to 2.8 min.", "r²SCAN relaxation (11 atoms, 120 k-points, spin-polarised, 5 steps): 43 s on 16 vCPUs (Intel Xeon).", "r²SCAN single point with band energies (11 atoms, 300 k-points, bands at 136 k-points, spin-polarised): 39 s on 16 vCPUs (Intel Xeon).", "Together these used 81 vCPU-minutes."]}}